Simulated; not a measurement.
{"formula": "Mg2Sn", "space_group": "Fm-3m", "property": "point defect", "of": {"defect": "interstitial Sn"}, "method": {"name": "DD-RSH-CAM supercell at one k-point, with the atoms held where r²SCAN left them after a search in PBEsol, and corrected for its size", "program": "VASP 6.6.1, with our DFT code for the band gap and the permittivities, and pydefect 0.10.1 for the correction"}, "notes": ["Only the nearest neighbours are listed, so longer bonds may be left out.", "The values leave out spin–orbit coupling.", "The remaining notes are on the crystal's structure and ground state.", "With spin–orbit coupling a gap in r²SCAN is usually too narrow, so it needn't be nearer the real one than the gap without."], "caution": "Some of these results are doubtful; see the notes after them.", "structure": {"cell": {"a": 6.76}, "sites": [["Mg", "8c", 0.25, 0.25, 0.25], ["Sn", "4a", 0, 0, 0]], "relaxed_in": "r²SCAN", "starting_structure": "a measured one from the Crystallography Open Database"}, "values": {"host_band_gap_eV": 0.09, "stable_charges": [2, 1, 0], "further_charges_may_be_stable": true, "transition_levels": [{"charges": "+2/+1", "above_valence_band_eV": 0.06, "below_conduction_band_eV": 0.03, "kind": "shallow donor"}, {"charges": "+1/0", "above_valence_band_eV": 0.09, "below_conduction_band_eV": 0.0, "kind": "shallow donor"}]}, "ground_state": {"method": "r²SCAN", "program": "our DFT code", "energy_above_hull_meV_per_atom": 0, "magnetic_order": "none"}, "notes_on_the_results": {"notes": ["Charges from +4 to 0 were calculated, in a supercell of 48 atoms whose images lie 11.7 Å apart. There, at one mean-value k-point, away from Γ, VASP relaxed 15 defect structures with PBEsol, and then, with r²SCAN, the best at each charge that the defect held. A relaxation stops, often at its first step in the second functional, once it is predicted to gain under 4 meV more in the first or 8 meV in the second, and that gain is counted. One that runs out of steps may have up to 50 meV left. The size correction (after Kumagai and Oba) uses a static permittivity of 22.", "VASP then ran DD-RSH-CAM on two of the defect's structures and on the perfect cell, with the atoms held. Those are the states that were stable in r²SCAN or might become so, and the hybrid hasn't tested any other charge. The valence-band top is the perfect cell's highest level, moved by r²SCAN's step from its k-point to the true top, and the gap of 0.1 eV is DD-RSH-CAM's by our DFT code. DD-RSH-CAM's share of exact exchange falls from 100% at short range to 7% at long range, which is the inverse of the crystal's electronic permittivity, and is half way between at 0.4 Å.", "As the Fermi level rises through the gap, the defect's charge goes from +2 to +1, then 0. (+2/+1) is shallow: no deeper state of its electron was found, and a hydrogen-like model with a calculated band mass of 0.24 free-electron masses binds it by roughly 0.027 eV. (+1/0) is shallow: no deeper state of its electron was found, and a hydrogen-like model with a calculated band mass of 0.24 free-electron masses binds it by under 0.01 eV. No negative state was found to be stable in the gap.", "Counting from the valence-band top, the study from r²SCAN's energies, in HSE06's gap of 0.2 eV, has (+2/+1) shallow, about 0.027 eV from the conduction-band bottom by a hydrogen-like model; (+1/0) shallow, under 0.01 eV from the conduction-band bottom by a hydrogen-like model.", "At a charge of +2, it has 8 Mg at 3.05 Å and 6 Sn at 3.36 to 3.42 Å.", "In DD-RSH-CAM some of the charge is in a band at a charge of +1, so that state is left out.", "No run was made at a negative charge, since the search stops where PBEsol shows no level of the defect's own for more electrons, so such a state isn't ruled out.", "These further numbers aren't settled. A state at a charge of +1 isn't counted, since some of the charge is in a band. If it is counted, then by DD-RSH-CAM's own states, at +2 and +1, (+2/+1) lies 0.17 eV inside the valence band, and the charge is +1 throughout the gap. The energy of so spread an electron depends on the cell. At its one k-point, the perfect crystal's lowest empty level lies 0.13 eV above the conduction-band bottom, and the electron gains up to 0.12 eV by exchange with itself.", "A shallow level's depth isn't the hybrid's own, since the model takes its mass and permittivity from the study in r²SCAN. The level (+2/+1) lies so near the valence-band top that the charge +2 may not be stable. The level (+1/0) lies so near the valence-band top that the charge +1 may not be stable.", "The remaining notes are on the crystal's structure and ground state.", "In r²SCAN, a gap as narrow as this crystal's is often half the real one, or less."], "on_the_method": {"known_error": "This sort of defect wasn't checked systematically, but donors' levels deeper than 0.1 eV were 0.4 eV from measured ones on average, and anion vacancies' 0.2 eV."}}, "run_times": {"this_property": ["Our DFT code, r²SCAN DFPT permittivity and Born charges with their ground state (3 atoms, 6×6×6 k-mesh, 11×11×11 k-mesh for the density and further k-points of its own for the field's response): 44 s on 4 vCPUs (Intel Xeon Platinum 8259CL).", "Our DFT code, RPA@r²SCAN dielectric matrix at one q-point with its ground state (3 atoms, 2×2×2 k-mesh, 693 empty bands, 150 eV screening cutoff): 9 s on 4 vCPUs (Intel Xeon).", "Our DFT code, DD-RSH-CAM single point (3 atoms, 6×6×6 k-mesh): 15 s on 16 vCPUs (Intel Xeon).", "Our DFT code, DD-RSH-CAM's screened stand-in single point with band energies (3 atoms, 6×6×6 k-mesh, bands at 2 k-points): 17 s on 16 vCPUs (Intel Xeon).", "Our DFT code, r²SCAN single point (3 atoms, 5×5×5 k-mesh): 3 s on 4 vCPUs (Intel Xeon 6975P-C).", "Our DFT code, HSE06 single point with band energies (3 atoms, 6×6×6 k-mesh, bands at 2 k-points): 15 s on 16 vCPUs (Intel Xeon).", "Our DFT code, r²SCAN single point with band energies (3 atoms, 6×6×6 k-mesh, bands at 4 k-points): 3 s on 4 vCPUs (AMD EPYC).", "Our DFT code, r²SCAN DFPT Γ-point phonons, permittivity and Born charges with their ground state (3 atoms, 6×6×6 k-mesh, 9×9×9 k-mesh for the density and further k-points of its own for the field's response): 38 s on 4 vCPUs (AMD EPYC).", "pydefect, finite-size charge corrections, 14 runs: 1 to 3 s each on 4 vCPUs (AMD EPYC), summing to 31 s.", "Its runs, timed or not, include those on the perfect crystal, and the semilocal search for the defect's structures."]}}